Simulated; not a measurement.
{"material": "amorphous La₃₃Ta₂₉Ti₂₀Ge₁₈ oxide", "nominal_atomic_percent": {"Ge": 6.04, "La": 11.07, "O": 66.44, "Ta": 9.73, "Ti": 6.71}, "how_its_cells_were_made": "The learned potential PET-MAD-S 1.6 cooled 6 melts of about 99 atoms (starting temperature 3900 to 4300 K) at 85 to 96 K/ps, with its pressure corrected to DFT's, to 45% of their starting temperature, and then to 300 K in a few ps. VASP, in r²SCAN+rVV10 without spin, then relaxed each glass's atoms and volume at 0 K. Springs kept the hot anions from pairing. So fast a quench leaves more disorder than a real glass has, and the composition may really crystallise or unmix.", "cell": "Number 3 of 6. One cell's values scatter about the glass's.", "atoms_in_the_cell": {"Ge": 6, "La": 12, "O": 69, "Ta": 10, "Ti": 7}, "structure": {"method": "A learned potential's quench, last relaxed in r²SCAN+rVV10 by our DFT code.", "cubic_cell_side_angstrom": 11.335, "positions_angstrom": {"Ge": [[7.95, 4.34, 10.32], [2.45, 11.32, 6.13], [8.57, 7.28, 6.21], [8.02, 7.49, 9.61], [0.65, 5.72, 0.33], [4.71, 9.67, 4.19]], "La": [[5.69, 5.91, 4.68], [7.61, 0.44, 1.16], [9.17, 3.95, 6.78], [0.17, 7.49, 8.18], [2.59, 7.48, 2.8], [1.82, 0.57, 9.44], [3.77, 6.2, 10.22], [4.57, 2.87, 6.71], [0.0, 10.59, 2.96], [2.1, 2.86, 1.71], [8.53, 11.04, 6.01], [9.37, 3.55, 2.48]], "O": [[0.17, 2.91, 6.56], [6.8, 0.08, 7.71], [2.39, 8.31, 9.25], [7.53, 9.44, 1.49], [9.74, 10.47, 0.5], [8.13, 7.21, 0.18], [8.87, 7.41, 7.95], [0.3, 5.31, 4.35], [5.53, 10.68, 11.23], [6.92, 7.42, 3.0], [6.47, 4.75, 2.73], [6.31, 10.33, 4.03], [4.82, 3.51, 0.99], [1.75, 2.85, 4.21], [10.91, 4.28, 0.33], [6.78, 3.08, 7.58], [2.84, 7.62, 0.48], [7.91, 8.68, 5.37], [5.16, 1.13, 1.86], [1.79, 10.26, 7.4], [6.88, 2.9, 10.37], [9.63, 8.4, 2.6], [7.73, 5.79, 5.91], [2.08, 7.67, 6.66], [5.54, 6.35, 0.59], [2.9, 1.29, 7.21], [5.04, 3.14, 4.32], [8.89, 1.6, 7.41], [9.66, 2.97, 4.76], [2.17, 4.91, 0.08], [8.78, 10.69, 3.47], [4.42, 10.14, 8.56], [3.87, 10.27, 5.68], [7.45, 5.76, 9.41], [4.2, 3.82, 9.4], [0.41, 6.41, 1.93], [4.38, 7.31, 7.82], [9.32, 2.06, 0.48], [0.66, 8.28, 3.83], [2.43, 4.2, 6.45], [9.35, 8.62, 10.15], [3.96, 9.82, 2.58], [3.16, 6.07, 4.96], [7.4, 2.23, 2.68], [0.36, 7.06, 10.58], [5.51, 1.22, 9.39], [2.37, 0.54, 2.07], [9.67, 10.07, 7.89], [7.95, 0.05, 9.97], [10.9, 5.24, 7.78], [0.37, 9.88, 9.86], [10.17, 7.19, 5.53], [9.18, 5.88, 2.95], [4.85, 5.11, 6.71], [2.63, 4.93, 2.82], [3.43, 1.5, 11.1], [2.79, 10.34, 11.08], [8.09, 4.68, 0.67], [10.59, 0.96, 9.47], [0.76, 1.66, 0.15], [9.13, 3.41, 9.38], [6.72, 8.69, 9.4], [1.58, 0.35, 4.72], [4.58, 7.98, 4.38], [2.1, 5.66, 8.4], [0.9, 9.22, 1.34], [11.15, 1.86, 2.89], [0.85, 3.05, 9.25], [10.55, 0.34, 5.22]], "Ta": [[9.91, 10.51, 9.65], [3.81, 11.21, 1.19], [7.05, 6.19, 1.56], [3.24, 8.8, 7.7], [4.86, 2.66, 10.62], [10.69, 6.84, 3.61], [0.02, 1.99, 4.83], [7.48, 1.7, 8.62], [6.03, 10.49, 9.43], [10.72, 2.55, 10.66]], "Ti": [[5.74, 2.93, 2.67], [1.01, 4.13, 7.81], [7.76, 9.2, 3.42], [1.99, 4.63, 4.47], [9.11, 8.78, 0.86], [1.62, 8.83, 11.14], [3.21, 5.97, 6.83]]}}, "density": {"method": "The volume that VASP's r²SCAN+rVV10 gave after the learned potential's quench.", "known_error": "It was 4% from the measured density (root mean square) in 45 oxide glasses and dense films.", "g_per_cm3": 6.1}, "thermal_conductivity": {"method": "Calculated by the harmonic theory of Allen and Feldman, in r²SCAN+rVV10 without spin, by our plane-wave PAW DFT code. That relaxed the cell's atoms again at its volume, to 0.003 eV/Å, and found its force constants by perturbation theory, at 500 eV and Γ. They were interpolated to 4×4×4 wavevectors, with the long-ranged forces of the Born charges. A mode's diffusivity sums its couplings to the others by the heat flux, and we gave that sum's delta function a Gaussian's standard deviation of 1 meV, which is four spacings of the lower half of the modes. The modes have Bose–Einstein statistics, and the structure is frozen at every temperature. Anharmonicity, the long free paths of sound waves, any electrons' heat and a film's interfaces are left out.", "known_error": "It usually reads low, and it failed its check on films. For about 55 bulk oxide glasses at room temperature, it gave a median 0.8 of the measured value, and 0.65 to 1.1 for eight in ten. About a quarter of those were measured as diffusivities, which we multiplied by our own heat capacities. For 19 oxide and nitride films the median was 0.8 too, but that range was 0.5 to 1.6, and it predicted the changes between one laboratory's films no better than assuming none. In–Zn and In–Ga–Zn oxides read 0.45 to 0.75, and no oxide of Hf or Zr could be checked. Other temperatures are nearly unchecked, and the cold values can be much lower still, as Si₃N₄'s was at 100 K.", "at_300_k_w_per_m_k": 0.684, "along_x_y_and_z_at_300_k_w_per_m_k": [0.624, 0.748, 0.679], "by_temperature_w_per_m_k": {"100 K": 0.362, "150 K": 0.485, "200 K": 0.574, "250 K": 0.638, "300 K": 0.684, "400 K": 0.743, "500 K": 0.777, "600 K": 0.797}}, "dielectric_response": {"method": "Perturbation theory in r²SCAN+rVV10 by our DFT code, on a shifted 2×2×2 mesh, with the ions' part from the harmonic modes at Γ. One soft mode can dominate that part in a cell.", "known_error": "These weren't themselves checked against measurements. In 356 oxide cells both constants were a median 2% above those of a method in VASP, whose static constant erred by about 25% against measured oxides. That one was 1.6 to 1.8 times too high for five of nine films with much La or Zr, and only 0.4 to 0.6 of the four highest measured constants, those of Nb₂O₅, SrTa₂O₆, LaLuO₃ and a bismuth borate.", "electronic_dielectric_constant": 4.15, "static_dielectric_constant": 19.2, "mean_born_charges_e": {"Ge": 3.68, "La": 4.28, "O": -2.36, "Ta": 5.81, "Ti": 4.5}}, "run_times": ["r²SCAN+rVV10 relaxation, perturbation theory with a field and Allen–Feldman sums in our DFT code (104 atoms): 762 s on 16 vCPUs (AMD EPYC)."]}